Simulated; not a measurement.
{"formula": "Ba2TiPoO6", "space_group": "Fm-3m", "property": "refractive index and optical absorption", "method": {"name": "r²SCAN with spin–orbit coupling, by independent particles, with the shift that would give HSE06's gap without the coupling, and without excitons, local fields or phonons", "program": "dft", "known_error": "In our tests it missed 15 measured gaps of compounds of Tl, Pb or Bi by 0.4 eV on average, mostly too low, and eight refractive indices were 4% too high."}, "notes": ["Each transition is smeared by 0.1 eV, which limits how well an onset is placed.", "The onsets share the error of HSE06's gap. In our tests on 25 oxides of early transition metals to which it gave 2 to 4 eV, HSE06 missed the measured gap, mostly an edge of absorption, by 0.4 eV on average, and was usually too wide.", "The remaining notes are on the crystal's structure and ground state.", "Nearly all the compounds of Po from which the hull is built are copies of like elements' compounds, so a missing competing phase is likelier than usual.", "Without spin–orbit coupling, the gap in r²SCAN of a compound of Pb, Bi or Po can be far wider than the real one, as it is in PbTe and Bi₂Te₃.", "With spin–orbit coupling a gap in r²SCAN is usually too narrow, so it needn't be nearer the real one than the gap without."], "values": {"refractive_index_at_long_wavelengths": 2.38, "electronic_permittivity": 5.68, "refractive_index_at_589_nm": 2.54, "abbe_number": 9.7, "onset_of_direct_absorption_at_1_per_μm_eV": 2.8, "onset_above_band_gap_eV": 0.0, "onset_of_direct_absorption_at_10_per_μm_eV": 3.27, "direct_absorption_at_589_nm_per_μm": 0, "efficiency_of_an_ideal_solar_cell_0.5_μm_thick_by_direct_absorption_percent": 7.0}, "structure": {"cell": {"a": 8.392}, "sites": [["Ba", "8c", 0.25, 0.25, 0.25], ["Ti", "4a", 0, 0, 0], ["Po", "4b", 0.5, 0.5, 0.5], ["O", "24e", 0.2352, 0, 0]], "relaxed_in": "r²SCAN", "starting_structure": "a guess, made by putting other elements into another crystal's structure, with its cell estimated from like compounds, by learned potentials and a fit to DFT's volumes"}, "ground_state": {"method": "r²SCAN", "program": "dft", "energy_above_hull_meV_per_atom": 18, "magnetic_order": "none"}, "notes_on_the_results": {"notes": ["Every transition is moved up by 0.90 eV, which without the coupling would make the least direct gap 3.37 eV, as in HSE06. The coupling narrows r²SCAN's least direct gap by 0.57 eV, to 1.90 eV, which the shift makes 2.80 eV. It narrows r²SCAN's band gap by 0.57 eV, and the same change turns the 3.37 eV in HSE06 into 2.80 eV.", "Up to 10 eV, the mean ε₂, smoothed by 0.1 eV, has peaks of 6.5 at 4.8 eV and 7.7 at 5.7 eV.", "Sunlight (AM1.5G) offers 3.1 mA/cm² above the band gap of 2.80 eV, of which a film 500 nm thick on a mirror, with no reflection at its front, absorbs 3.0. With only the radiative loss of a perfect absorber with that gap, a film's efficiency would be 7.0%.", "Without the coupling, by the same functional and shift, absorption would reach 1 per μm at 3.47 eV, which is 0.10 eV above its band gap of 3.37 eV; the index at 589 nm would be 2.42; the Abbe number would be 16.7; a film's efficiency would be 1.5%.", "HSE06's own gap with the coupling is 2.55 eV, where this spectrum takes 2.80."]}, "run_times": {"this_property": ["HSE06 single point with band energies (10 atoms, 4×4×4 k-mesh, bands at 1 k-point): 11 s on 16 vCPUs (Intel Xeon).", "r²SCAN+SOC single point with band energies (10 atoms, 4×4×4 k-mesh, with a search for the band edges over many further k-points): 36 s on 16 vCPUs (Intel Xeon).", "r²SCAN+SOC single point with independent-particle optics (10 atoms, 5×5×5 k-mesh, 30×30×30 k-mesh for the optics, 94 empty bands): 51 min on 16 vCPUs (Intel Xeon).", "r²SCAN single point with independent-particle optics (10 atoms, 5×5×5 k-mesh, 30×30×30 k-mesh for the optics, 47 empty bands): 2.2 min on 16 vCPUs (Intel Xeon).", "r²SCAN single point with independent-particle optics (10 atoms, 5×5×5 k-mesh, 47 empty bands, k·p interpolation between the k-points): 64 s on 4 vCPUs (AMD EPYC).", "Together these used 14 vCPU-hours."]}}